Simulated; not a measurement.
{"formula": "AsO2", "space_group": "Pnma", "property": "point defect", "of": {"defect": "S on O's site", "site": ["O", "4c", 0.4069, 0.25, 0.4434]}, "method": {"name": "r²SCAN+rVV10 supercell at one k-point, searched from several starting structures in PBEsol, corrected for its size, and set against HSE06's band edges", "program": "VASP 6.6.1, with our DFT code for the band edges and the permittivity, and pydefect 0.10.1 for the correction", "known_error": "This sort of defect wasn't checked systematically, but donors' levels deeper than 0.1 eV were 0.4 eV from measured ones on average, and anion vacancies' 0.6 eV; formation energies were 0.5 eV off for Schottky and Frenkel pairs, nearly all in halides, and a like calculation of neutral oxygen vacancies was 0.8 eV off."}, "notes": ["Charges from +4 to −4 were calculated, in a supercell of 96 atoms whose images lie 11.1 Å apart. There, at one mean-value k-point, away from Γ, VASP relaxed 31 defect structures with PBEsol, and then, with r²SCAN+rVV10, the best at each charge that the defect held. A relaxation stops, often at its first step in the second functional, once it is predicted to gain under 4 meV more in the first or 8 meV in the second, and that gain is counted. One that runs out of steps may have up to 50 meV left. The size correction (after Kumagai and Oba) uses a static permittivity of 5.6 to 14.2 by axis. Of three sites it is on the one that is lowest at a charge of 0, by 0.19 and 0.45 eV in PBEsol. Its other charges were started only there, and on another site its levels may differ.", "Each charge's spin was chosen at a k-point that splits degenerate levels, and in PBEsol unless another came close there, so a higher one may be the true one. An electron that might trap itself beside it wasn't sought. Only the nearest neighbours are listed, so longer bonds may be left out.", "The remaining notes are on the crystal's structure and ground state.", "The gap in r²SCAN+rVV10 is typically 20 to 30% too narrow, by our tests."], "caution": "Some of these results are doubtful; see the notes after them.", "structure": {"cell": {"a": 8.458, "b": 5.242, "c": 7.251}, "sites": [["As", "4c", 0.0722, 0.25, 0.1731], ["As", "4c", 0.2665, 0.25, 0.8044], ["O", "4c", 0.2495, 0.25, 0.0555], ["O", "4c", 0.4069, 0.25, 0.4434], ["O", "8d", 0.0846, 0.5045, 0.321]], "relaxed_in": "r²SCAN+rVV10", "starting_structure": "a measured one from the Crystallography Open Database"}, "values": {"stable_charges": null, "transition_levels": null, "formation_energy_with_fermi_level_at_valence_band_top_eV": null, "formation_energy_with_fermi_level_in_mid_gap_eV": null}, "ground_state": {"method": "r²SCAN+rVV10", "program": "our DFT code", "energy_above_hull_meV_per_atom": 0, "magnetic_order": "none"}, "notes_on_the_results": {"notes": ["The band edges are HSE06's, by our DFT code, 5.5 eV apart. Aligned by the mean electrostatic potential, HSE06's valence-band top lies 0.57 eV below r²SCAN+rVV10's, and its conduction-band bottom 0.52 eV above r²SCAN+rVV10's, whose gap is 4.45 eV with the supercell's settings. Unless it is said below, a deep level stays put while those edges move, so its depth changes by that edge's shift.", "The defect's levels aren't settled, since at a charge of +4, +3, +2 and −4 the whole cell rearranged. Started from the same rearrangement, the perfect supercell gains nothing that matters in PBEsol, so the rearrangement is the defect's own, and reaches too far for this cell.", "The study goes on without counting those runs of the defect, so none of the numbers below is settled. That leaves no calculated state at a charge of +4, +3 and −4, though one there may be stable. It may lie far lower, so any formation energy below may be far too high, and any charge beyond those that were calculated is a guess. As the Fermi level rises through the gap, the defect's charge goes from +2 to +1, then 0, then −2, then −3. (+2/+1) lies 0.34 eV above the valence-band top and 5.19 eV below the conduction-band bottom. (+1/0) lies 1.08 eV above the valence-band top and 4.45 eV below the conduction-band bottom. (0/−2) lies 3.76 eV above the valence-band top and 1.77 eV below the conduction-band bottom. It takes more than one electron at once (negative U), and there the charge −1 lies 0.80 eV higher. (−2/−3) lies 5.16 eV above the valence-band top and 0.37 eV below the conduction-band bottom.", "At a charge of 0, it has 1 As at 2.06 Å, where O had 1 As at 1.63 Å, and lies 0.3 Å off the site. At a charge of +1, with one unpaired electron and 86% of the atoms' spin on one S and one O, it has 1 As at 2.12 Å, where O had 1 As at 1.63 Å. At a charge of +2, with two unpaired electrons and 72% of the atoms' spin on one S and one O, it has 1 As at 2.18 Å and 1 O at 2.48 Å, where O had 1 As at 1.63 Å. At a charge of −2, it has 1 As at 2.06 Å, where O had 1 As at 1.63 Å, and one O atom has moved 1.2 Å off its site. At a charge of −3, with one unpaired electron and 84% of the atoms' spin on one S, one O and one As, it has 1 As at 2.24 Å, where O had 1 As at 1.63 Å, and lies 0.6 Å off the site, and one O atom has moved 1.2 Å off its site.", "Formation energy, not settled: 3.03 eV with the Fermi level in mid-gap (1.60 eV at the valence-band top and −0.88 eV at the conduction-band bottom), under the conditions of growth that favour the defect most, with chemical potentials, counted from the elements at 0 K, of −1.86 eV for S and −1.21 eV for O, in equilibrium with solid As₂O₃ from the Materials Project and solid As₂SO₆ from the Materials Project. Where the energy is below zero, the defect would form until it had moved the Fermi level.", "At a charge of +1 the defect can capture an electron from the conduction-band bottom, which frees 4.45 eV. Its luminescence isn't settled, since its levels aren't, so these numbers are only for information. The atoms then move, by 5.9 amu^½ Å in mass-weighted distance, and give 1.45 eV to phonons, so the emission peaks at 3.00 eV. Of that relaxation, 0.31 eV is the correction for the cell's size, mostly for the ions' polarisation beyond it. The motion and its forces are only those within the cell. By the forces that set off that motion, the phonons' mean energy is 47 meV, and so the Huang–Rhys factor is 31. That makes the band 0.62 eV wide at half its height in the cold, and 0.73 eV at 300 K. The two states' parabolas cross 1.5 eV up, which is the classical barrier to capture without light. Any error in HSE06's gap passes into these energies.", "At a charge of +4, +3, +2 and −4 at least one starting structure didn't settle, or rearranged the whole cell, and is left out.", "These further numbers aren't settled. States at a charge of +4, +3, +2 and −4 aren't counted, since the whole cell rearranged. If they are counted, then by r²SCAN+rVV10's own states, at +4, +3, +2, +1, 0, −1, −2, −3 and −4, (+4/0) lies 1.54 eV above the valence-band top, (−2/−4) lies 0.88 eV below the conduction-band bottom, the uncounted state at a charge of +3 misses being stable by 0.78 eV and the uncounted state at a charge of +2 misses being stable by 0.45 eV.", "The remaining notes are on the crystal's structure and ground state.", "Only estimates put some other structures of this formula higher, so one may still be lower. They rest partly on a stored DFT result in ABINIT's r²SCAN, shifted by a fit to the scale of our DFT code's r²SCAN+rVV10, and partly on structures that a learned potential relaxed, and DFT didn't."]}, "run_times": {"this_property": ["Our DFT code, r²SCAN single point, 2 runs (24 atoms): 12 s (36 k-points) and 29 s (120 k-points) on 4 vCPUs (AMD EPYC).", "Our DFT code, r²SCAN single point with band energies, 3 runs (24 atoms, 36 k-points): from 8 s (bands at 27 k-points) to 12 s (bands at 66 k-points) on 16 vCPUs (AMD EPYC), summing to 31 s.", "Our DFT code, r²SCAN single point with band energies (24 atoms, 64 k-points, bands at 4 k-points): 18 s on 4 vCPUs (AMD EPYC).", "Our DFT code, HSE06 single point with band energies (24 atoms, 24 k-points, bands at 4 k-points): 97 s on 16 vCPUs (AMD EPYC).", "Our DFT code, r²SCAN DFPT Γ-point phonons, permittivity and Born charges with their ground state (24 atoms, 36 k-points, further k-points of its own for the field's response): 63 s on 16 vCPUs (AMD EPYC).", "pydefect, finite-size charge corrections, 39 runs: 2 to 3 s each on 4 vCPUs (AMD EPYC), summing to 97 s.", "Its runs, timed or not, include those on the perfect crystal, and any on an element, but not those behind its hull of competing phases."]}}